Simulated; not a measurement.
{"material": "amorphous Y₀.₉Ti₀.₁O₁.₅₅ on GaN", "family": "amorphous insulators on GaN and silicon carbide", "design": {"channel": "GaN", "host": "Y", "guest": "Ti", "share": 0.1, "nitrogen": 0}, "what": "one cell of amorphous Y₀.₉Ti₀.₁O₁.₅₅", "formula": "Ti4Y36O62", "method": "Quenched from the melt with the learned potential PET-MAD, which also gave the vibrations, and relaxed with its cell in r²SCAN (our DFT code). The gap with vibrations is from one snapshot, so its difference from the gap at rest is noisy. A gap is at Γ. It passes over one filled level for every 20 anions, and up to as many empty ones that are spread over fewer than ten atoms. The optical permittivity is from r²SCAN in VASP.", "check_against_measurements": {"summary": "Barriers for holes were compared with 18 photoemission values from three groups, mostly of simple oxides on GaN. A change of insulator within one group's values was 0.63 eV off, against 1.03 eV for predicting no change, but among the metal oxides alone it was hardly better than predicting no change. Barriers for electrons failed the same check (1.6 eV off, no better than no change), and oxynitrides, the interface's own dipole and the other properties are unchecked.", "properties": {"barrier for holes": {"bar": "missed, with an error in a change of 0.63 eV, where 0.5 was allowed and predicting no change gives 1.03", "least_change_taken_as_resolved": "0.65 eV"}}, "failed": {"barrier for electrons": "an error in a change of 1.63 eV, against a bar of 0.50 and 1.60 for predicting no change"}}, "known_limit": "Against 12 measured cases on GaN and SiC, ten of this method's conduction edges were within about 0.8 eV, as often high as low. MgO's was about 3 eV too low, and that of an oxide of Al and Ti 1.5 eV too high. So a change in the barrier for electrons between insulators was no better than predicting none.", "caveats": ["By our own rule, a cell is partly crystallised if its cations' strongest Bragg peak is over half a perfect crystal's. Glassy ones have 0.15 to 0.4 of it, and some lie between.", "The hybrid's gaps of these glasses can miss those of real films by about 2 eV either way. Silica's is 9.9 eV against a measured 8.9 (Afanas'ev and Stesmans, 2000), and MgO's barriers on GaN are 2.3 eV for holes and 0.1 for electrons, against a measured 1.2 and 2.8 (Supardan and colleagues, 2019)."], "quench_ps": 13.8, "partly_crystallised": false, "density_g_cm3": 4.884, "optical_permittivity_zz": 3.926, "gap_ev": {"r2scan": 4.088, "hse06": 5.337, "dielectric_dependent_pbe0": 5.956, "dielectric_dependent_pbe0_with_vibrations": 5.504}, "cations": {"Ti": {"anions_around": 4.75, "median_bond_angstrom": 1.895}, "Y": {"anions_around": 6.278, "median_bond_angstrom": 2.287}}, "largest_force_left_ev_angstrom": 0.019, "structure_from_learned_potential": {"lattice_angstrom": [[11.437, 0.0, 0.0], [0.0, 11.437, 0.0], [0.0, 0.0, 11.437]], "sites_fractional": [["O", 0.7276, 0.1862, 0.432], ["Y", 0.4076, 0.5235, 0.681], ["Y", 0.6318, 0.2899, 0.3089], ["O", 0.3917, 0.7424, 0.6153], ["Y", 0.874, 0.0941, 0.3227], ["O", 0.1162, 0.9885, 0.6102], ["O", 0.2422, 0.769, 0.3636], ["Y", 0.6078, 0.9703, 0.3115], ["O", 0.0338, 0.7854, 0.1967], ["O", 0.576, 0.1548, 0.6803], ["Y", 0.3389, 0.1119, 0.2718], ["O", 0.7814, 0.6335, 0.4417], ["O", 0.9254, 0.7984, 0.9606], ["O", 0.6939, 0.1112, 0.2244], ["Y", 0.3388, 0.805, 0.8047], ["Y", 0.5198, 0.0725, 0.8455], ["O", 0.1662, 0.9612, 0.9146], ["O", 0.7862, 0.4971, 0.7063], ["Y", 0.8421, 0.7636, 0.3152], ["O", 0.7029, 0.7375, 0.9524], ["O", 0.7171, 0.3343, 0.1416], ["Y", 0.7705, 0.1301, 0.0462], ["O", 0.0448, 0.9638, 0.3767], ["Y", 0.0619, 0.704, 0.8303], ["O", 0.2169, 0.2581, 0.3444], ["O", 0.7986, 0.9297, 0.4324], ["O", 0.7995, 0.2599, 0.8907], ["O", 0.2181, 0.7006, 0.9543], ["O", 0.0153, 0.4531, 0.5257], ["O", 0.9226, 0.2891, 0.3055], ["Y", 0.1891, 0.082, 0.7612], ["Y", 0.1524, 0.393, 0.6772], ["Y", 0.7989, 0.8851, 0.8355], ["O", 0.2954, 0.0264, 0.4364], ["O", 0.8246, 0.6278, 0.1721], ["O", 0.4568, 0.653, 0.8309], ["O", 0.1904, 0.967, 0.1772], ["Y", 0.1373, 0.332, 0.1775], ["O", 0.0262, 0.2448, 0.7767], ["Y", 0.9565, 0.9001, 0.5632], ["Y", 0.3093, 0.015, 0.0265], ["O", 0.8019, 0.2384, 0.6605], ["O", 0.2935, 0.4304, 0.8076], ["O", 0.95, 0.1391, 0.4987], ["O", 0.0023, 0.728, 0.462], ["Y", 0.8806, 0.316, 0.4923], ["Ti", 0.8862, 0.1643, 0.7857], ["O", 0.5211, 0.4898, 0.3454], ["Y", 0.4157, 0.6589, 0.292], ["Y", 0.6417, 0.3543, 0.6528], ["Y", 0.1287, 0.5767, 0.4162], ["O", 0.916, 0.7646, 0.7075], ["Y", 0.374, 0.5819, 0.9871], ["Y", 0.1207, 0.6123, 0.1075], ["O", 0.4376, 0.9135, 0.9319], ["Y", 0.4226, 0.1348, 0.5634], ["O", 0.7084, 0.412, 0.459], ["O", 0.5658, 0.7182, 0.3945], ["Y", 0.9049, 0.6, 0.6028], ["Y", 0.5602, 0.7999, 0.5684], ["O", 0.2583, 0.4947, 0.5497], ["O", 0.2797, 0.5289, 0.3053], ["O", 0.9077, 0.0511, 0.9081], ["O", 0.6714, 0.9915, 0.9463], ["Y", 0.7193, 0.0719, 0.574], ["Y", 0.3504, 0.3091, 0.9635], ["O", 0.984, 0.3487, 0.0563], ["O", 0.5636, 0.4429, 0.7992], ["Ti", 0.6346, 0.5628, 0.4458], ["O", 0.1793, 0.7756, 0.7049], ["Y", 0.3596, 0.387, 0.4143], ["Y", 0.9276, 0.4212, 0.8833], ["Y", 0.0203, 0.9462, 0.0397], ["Ti", 0.134, 0.8685, 0.289], ["Y", 0.6314, 0.3753, 0.9738], ["Y", 0.2582, 0.8648, 0.5508], ["O", 0.6631, 0.8062, 0.7216], ["O", 0.4474, 0.7035, 0.1151], ["O", 0.4638, 0.2147, 0.368], ["O", 0.8523, 0.0132, 0.6966], ["Y", 0.6556, 0.6182, 0.7968], ["O", 0.77, 0.5224, 0.9525], ["O", 0.2726, 0.1988, 0.107], ["Y", 0.1337, 0.1315, 0.4739], ["O", 0.2334, 0.2157, 0.616], ["O", 0.4714, 0.4341, 0.0434], ["O", 0.4583, 0.9797, 0.1847], ["O", 0.0488, 0.5068, 0.2513], ["Ti", 0.8331, 0.6613, 0.0196], ["O", 0.5849, 0.5846, 0.5959], ["O", 0.3321, 0.1395, 0.8745], ["O", 0.5529, 0.9836, 0.5016], ["O", 0.2258, 0.4569, 0.061], ["Y", 0.8768, 0.43, 0.1846], ["O", 0.9811, 0.5852, 0.9865], ["O", 0.7018, 0.8476, 0.2057], ["Y", 0.5737, 0.845, 0.0572], ["O", 0.922, 0.0612, 0.145], ["O", 0.5383, 0.2121, 0.9652], ["O", 0.0335, 0.5277, 0.7563], ["O", 0.4615, 0.3535, 0.5764], ["O", 0.3549, 0.9829, 0.6887]]}, "structure_after_r2scan": {"lattice_angstrom": [[11.619, 0.13, -0.13], [0.13, 11.172, 0.24], [-0.13, 0.24, 11.492]], "sites_fractional": [["O", 0.7292, 0.19, 0.4277], ["Y", 0.4049, 0.5263, 0.6815], ["Y", 0.6293, 0.2861, 0.2982], ["O", 0.3875, 0.7367, 0.6246], ["Y", 0.8693, 0.0918, 0.3226], ["O", 0.1171, 0.993, 0.6122], ["O", 0.2406, 0.7825, 0.3767], ["Y", 0.609, 0.9524, 0.3168], ["O", 0.041, 0.7768, 0.2049], ["O", 0.5743, 0.1563, 0.6786], ["Y", 0.3444, 0.1112, 0.2781], ["O", 0.7768, 0.6398, 0.4411], ["O", 0.9326, 0.7937, 0.9618], ["O", 0.6866, 0.1047, 0.2255], ["Y", 0.3384, 0.8033, 0.813], ["Y", 0.5172, 0.0683, 0.8439], ["O", 0.1672, 0.9638, 0.9181], ["O", 0.7873, 0.5001, 0.7106], ["Y", 0.8499, 0.7626, 0.3127], ["O", 0.7108, 0.7332, 0.9504], ["O", 0.7237, 0.3249, 0.1369], ["Y", 0.7644, 0.1197, 0.0461], ["O", 0.044, 0.9714, 0.3772], ["Y", 0.0646, 0.7003, 0.8329], ["O", 0.2206, 0.2644, 0.3396], ["O", 0.7977, 0.9295, 0.4321], ["O", 0.7967, 0.2573, 0.8853], ["O", 0.2227, 0.7004, 0.9615], ["O", 0.0107, 0.4527, 0.523], ["O", 0.9237, 0.2833, 0.3073], ["Y", 0.1895, 0.0846, 0.7614], ["Y", 0.1516, 0.3969, 0.6708], ["Y", 0.8015, 0.8828, 0.8354], ["O", 0.2929, 0.0345, 0.4445], ["O", 0.8359, 0.6234, 0.1718], ["O", 0.4602, 0.6493, 0.8426], ["O", 0.1874, 0.9686, 0.1777], ["Y", 0.1419, 0.3207, 0.1658], ["O", 0.0212, 0.2425, 0.7737], ["Y", 0.9563, 0.9105, 0.5636], ["Y", 0.3115, 0.0085, 0.0319], ["O", 0.797, 0.2408, 0.6545], ["O", 0.293, 0.426, 0.7998], ["O", 0.9464, 0.1331, 0.503], ["O", 0.9999, 0.728, 0.463], ["Y", 0.8745, 0.3162, 0.4884], ["Ti", 0.8828, 0.1633, 0.7831], ["O", 0.5075, 0.5184, 0.3507], ["Y", 0.408, 0.6906, 0.2967], ["Y", 0.638, 0.3585, 0.6482], ["Y", 0.1198, 0.5769, 0.4072], ["O", 0.9185, 0.7672, 0.7087], ["Y", 0.3826, 0.5828, 0.0046], ["Y", 0.131, 0.608, 0.1136], ["O", 0.4399, 0.9092, 0.9379], ["Y", 0.4188, 0.1427, 0.5637], ["O", 0.6976, 0.4176, 0.4546], ["O", 0.5606, 0.7467, 0.3982], ["Y", 0.9047, 0.6037, 0.6039], ["Y", 0.5484, 0.8068, 0.5764], ["O", 0.2528, 0.5016, 0.539], ["O", 0.2711, 0.5592, 0.2867], ["O", 0.9043, 0.0456, 0.909], ["O", 0.6717, 0.9848, 0.9437], ["Y", 0.7132, 0.0729, 0.5727], ["Y", 0.3565, 0.3077, 0.9602], ["O", 0.9874, 0.3289, 0.0502], ["O", 0.564, 0.4414, 0.7952], ["Ti", 0.6304, 0.575, 0.4451], ["O", 0.1808, 0.776, 0.7136], ["Y", 0.3589, 0.4024, 0.4047], ["Y", 0.9283, 0.4162, 0.8777], ["Y", 0.0214, 0.9449, 0.0388], ["Ti", 0.1303, 0.8733, 0.2928], ["Y", 0.6352, 0.3697, 0.9691], ["Y", 0.2538, 0.8664, 0.5572], ["O", 0.6629, 0.8108, 0.7209], ["O", 0.4575, 0.7045, 0.1215], ["O", 0.4615, 0.2272, 0.3647], ["O", 0.8499, 0.0143, 0.6964], ["Y", 0.6566, 0.6179, 0.7976], ["O", 0.7775, 0.5137, 0.957], ["O", 0.2826, 0.1926, 0.1061], ["Y", 0.1297, 0.1412, 0.4703], ["O", 0.2285, 0.22, 0.6133], ["O", 0.4798, 0.4247, 0.0461], ["O", 0.4532, 0.9677, 0.1974], ["O", 0.0532, 0.4899, 0.2442], ["Ti", 0.8433, 0.6545, 0.0189], ["O", 0.5839, 0.5895, 0.5952], ["O", 0.3334, 0.1377, 0.8753], ["O", 0.5497, 0.9922, 0.5002], ["O", 0.2343, 0.4499, 0.0587], ["Y", 0.8835, 0.4195, 0.1718], ["O", 0.988, 0.5738, 0.9888], ["O", 0.706, 0.8411, 0.2045], ["Y", 0.5844, 0.8361, 0.0556], ["O", 0.9108, 0.0402, 0.1489], ["O", 0.5436, 0.205, 0.9631], ["O", 0.0327, 0.5277, 0.7531], ["O", 0.4553, 0.3592, 0.5728], ["O", 0.3581, 0.9819, 0.6919]]}, "run_times": ["r²SCAN and HSE06 on the channel's crystal in our DFT code (4 atoms): 11 s on 16 vCPUs (Intel Xeon).", "melt, quench and vibrations of the glass with PET-MAD, 6 runs (102 atoms): 833 to 969 s each on 4 vCPUs (Intel Xeon).", "r²SCAN relaxation of the glass in our DFT code, 6 runs (102 atoms): 126 to 508 s each on 16 vCPUs (AMD EPYC, Intel Xeon).", "levels of the glass in our DFT code, once with HSE06 and twice with dielectric-dependent PBE0, 6 runs (102 atoms): 222 to 388 s each on 16 vCPUs (AMD EPYC, Intel Xeon).", "melt and quench of the insulator on the channel with PET-MAD, 10 runs (279 atoms): 524 to 1,206 s each on 16 vCPUs (AMD EPYC, Intel Xeon).", "r²SCAN relaxation of the stack in our DFT code, 10 runs (369 atoms): 256 to 1,077 s each on 16 vCPUs (AMD EPYC, Intel Xeon)."]}